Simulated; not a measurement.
{"formula": "Ge2Sb2Se5", "space_group": "P-3m1", "property": "phonon spectrum", "method": {"name": "harmonic phonons by finite displacements in r²SCAN+rVV10", "program": "The DFT code for the forces and phonopy 4.13 for the interpolation, with our own scripts for the force constants and sums", "known_error": "In our tests on crystals that r²SCAN makes metals without moments, the entropy at 298 K was typically 2% from the measured one and at worst 13% too low (13 crystals), the highest optical frequency at Γ, without any longitudinal shift, typically 4% and at worst 14% (14), and the zone's boundary wasn't tested."}, "notes": ["The force constants are from frozen waves at 4 distinct wavevectors, on a superlattice that is at least 7 Å across. The softest waves were calculated again with more k-points.", "The electrons are smeared by 0.15 eV, which weakens any anomaly that comes from the Fermi surface.", "The sums over the modes are given whether or not the crystal survives to each temperature, and leave out anharmonicity, thermal expansion and the electrons' part.", "The k-points can move a metal's low modes far: in our tests a denser mesh raised one by half in one metal, and made a large imaginary one real in another.", "An instability that the Fermi surface causes between the calculated wavevectors could be missed, as could a weak one to a uniform strain.", "The Debye temperature is that of a Debye spectrum with the same mean frequency, and can lie far from the usual one, which rests on the sound waves.", "Wavevectors q are in the reciprocal axes of the conventional cell.", "The values leave out spin–orbit coupling."], "caution": "Some of these results are doubtful; see the notes after them.", "values": {"has_imaginary_modes": false, "highest_frequency_cm-1": 227, "optical_frequencies_at_gamma_cm-1": [34, 34, 37, 37, 44, 50, 52, 52, 83, 102, 102, 124, 124, 129, 129, 149, 161, 161, 164, 164, 194, 207, 224, 227], "frequencies_at_zone_boundary_cm-1": {"A": [13, 13, 18, 30, 30, 32, 39, 39, 52, 52, 55, 82, 102, 102, 124, 124, 129, 129, 150, 161, 161, 164, 164, 197, 207, 224, 227], "M": [25, 62, 62, 70, 71, 76, 77, 77, 82, 97, 99, 102, 104, 110, 116, 130, 131, 137, 138, 142, 150, 157, 159, 166, 180, 206, 207], "L": [25, 62, 63, 69, 72, 73, 79, 79, 81, 96, 99, 102, 104, 111, 116, 130, 130, 138, 138, 142, 149, 156, 159, 166, 179, 206, 207]}, "dispersion_cm-1": {"(ζ, 0, 0)": {"ζ = 0": [0, 0, 0, 34, 34, 37, 37, 44, 50, 52, 52, 83, 102, 102, 124, 124, 129, 129, 149, 161, 161, 164, 164, 194, 207, 224, 227], "ζ = 1/4*": [26, 35, 43, 51, 56, 58, 59, 60, 83, 87, 88, 100, 112, 117, 119, 122, 129, 134, 143, 150, 153, 168, 170, 179, 180, 207, 210], "ζ = 1/2": [25, 62, 62, 70, 71, 76, 77, 77, 82, 97, 99, 102, 104, 110, 116, 130, 131, 137, 138, 142, 150, 157, 159, 166, 180, 206, 207]}, "(ζ, ζ, 0)": {"ζ = 0": [0, 0, 0, 34, 34, 37, 37, 44, 50, 52, 52, 83, 102, 102, 124, 124, 129, 129, 149, 161, 161, 164, 164, 194, 207, 224, 227], "ζ = 1/3*": [44, 44, 58, 58, 79, 84, 84, 87, 98, 116, 116, 118, 119, 124, 124, 129, 129, 130, 133, 148, 148, 160, 160, 166, 167, 181, 181], "ζ = 1/2": [25, 62, 62, 70, 71, 76, 77, 77, 82, 97, 99, 102, 104, 110, 116, 130, 131, 137, 138, 142, 150, 157, 159, 166, 180, 206, 207]}, "(0, 0, ζ)": {"ζ = 0": [0, 0, 0, 34, 34, 37, 37, 44, 50, 52, 52, 83, 102, 102, 124, 124, 129, 129, 149, 161, 161, 164, 164, 194, 207, 224, 227], "ζ = 1/4*": [9, 9, 11, 32, 32, 38, 39, 39, 52, 52, 53, 82, 102, 102, 124, 124, 129, 129, 149, 161, 161, 164, 164, 195, 207, 224, 227], "ζ = 1/2": [13, 13, 18, 30, 30, 32, 39, 39, 52, 52, 55, 82, 102, 102, 124, 124, 129, 129, 150, 161, 161, 164, 164, 197, 207, 224, 227]}}, "density_of_states": {"bin_width_cm-1": 20, "percent_of_modes": [1, 5, 12, 11, 11, 14, 15, 11, 12, 4, 5, 0]}, "mean_frequency_cm-1": 114, "mean_frequency_by_element_cm-1": {"Ge": 125, "Sb": 94, "Se": 118}, "debye_temperature_of_the_mean_frequency_K": 220, "widest_gap_cm-1": 0, "zero_point_energy_meV_per_atom": 21.3, "vibrational_free_energy_meV_per_atom": {"50 K": 20, "100 K": 13, "200 K": -14, "298 K": -54, "600 K": -218, "1000 K": -496}, "vibrational_entropy_J_per_K_mol_atoms": {"50 K": 7.3, "100 K": 18.4, "200 K": 33.5, "298 K": 43.0, "600 K": 60.2, "1000 K": 72.8}, "isochoric_heat_capacity_J_per_K_mol_atoms": {"50 K": 11.7, "100 K": 19.6, "200 K": 23.4, "298 K": 24.2, "600 K": 24.8, "1000 K": 24.9}, "isochoric_specific_heat_at_298_K_J_per_g_K": 0.278, "mean_on_site_force_constant_N_per_m": {"Ge": 81, "Sb": 79, "Se": 74}, "rms_displacement_along_one_axis_at_298_K_Å": null, "rms_displacement_along_one_axis_at_0_K_Å": null, "rms_displacement_by_axis_at_298_K_Å": null}, "structure": {"cell": {"a": 3.948, "c": 16.946}, "sites": [["Ge", "2c", 0, 0, 0.3393], ["Sb", "2d", "1/3", "2/3", 0.1129], ["Se", "1a", 0, 0, 0], ["Se", "2d", "1/3", "2/3", 0.4145], ["Se", "2d", "1/3", "2/3", 0.7929]], "relaxed_in": "r²SCAN+rVV10", "starting_structure": "a calculated one from the Alexandria database"}, "ground_state": {"method": "r²SCAN+rVV10", "program": "dft", "energy_above_hull_meV_per_atom": 65, "magnetic_order": "none"}, "notes_on_the_results": {"notes": ["No mode is imaginary at the wavevectors that were calculated. Between them the interpolation dips to 12i cm⁻¹ in a few modes, which is probably its own error. Calculated directly at q = (1/8, 0, 0), where it gave 11i, the lowest mode is 24 cm⁻¹.", "The zone's boundary is listed only where a wave doubles the cell. The softest mode there has 45% of its kinetic energy on Sb and 45% on Se, and moves the atoms mostly perpendicular to c. Sb moves furthest.", "The spectrum has no gap wider than 6 cm⁻¹.", "The displacements are unsettled and may be far off, and the sums at 50 to 200 K are less sure than the rest, since they rest on the longest waves, which the interpolation makes too soft.", "It's calculated as a metal, without LO–TO splitting, so if the real crystal has a gap, the top of each band of modes may be too low.", "The dispersion's lines are in the reciprocal axes of the conventional cell, and run from Γ up to the wave that doubles the primitive cell. A point with * is interpolated, which is least sure for the lowest branches, and can make a real mode imaginary. On a superlattice under 10 Å across, a low mode with * can be off by half or more, as one was in our test of HfVGe. Here the interpolation may well make the lowest modes too soft.", "The remaining notes are on the crystal's structure and ground state.", "Another structure of this formula, one from OQMD in space group P-3m1 too but with its atoms arranged differently, lies 22 meV per atom below the crystal.", "The ground state's bands, in r²SCAN+rVV10, touch or overlap only slightly, and that functional can close a real gap."]}, "run_times": {"this_property": ["r²SCAN+rVV10 single point (9 atoms, 288 k-points): 15 s on 4 vCPUs (AMD EPYC).", "r²SCAN+rVV10 single point, 52 runs: from 14 s (9 atoms, 1,024 k-points) to 4.3 min (72 atoms, 36 k-points) on 16 vCPUs (AMD EPYC), summing to 64 min.", "phonopy, phonon spectrum and thermal properties from given force constants (9 atoms): 2 s on 4 vCPUs (AMD EPYC).", "phonopy, phonon density of states from given force constants (9 atoms): 1 s on 4 vCPUs (AMD EPYC).", "phonopy, phonon dispersion from given force constants (9 atoms): 1 s on 4 vCPUs (AMD EPYC).", "Together these used 17 vCPU-hours."]}}